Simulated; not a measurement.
{"property": "capture of carriers at a defect's level", "host": "β-Ga₂O₃", "formula": "Ga2O3", "space_group": "C2/m", "defect": "S on a site of O next to a vacancy of Ga", "symbol": "S_O–v_Ga", "level": "(+3/+2)", "lies_on": "site 1 of Ga's 2 kinds (4 O at a mean 1.84 Å in the crystal) and site 3 of O's 3 kinds (3 Ga at a mean 1.87 Å in the crystal)", "series": ["Capture at the levels of S_O–v_Ga in β-Ga₂O₃", "Capture at the (+3/+2) level of S_O in β-Ga₂O₃, alone and with a neighbouring defect", "Capture at the (+3/+2) level of v_Ga in β-Ga₂O₃, alone and with a neighbouring defect"], "method": "Every value is calculated by DFT, and not measured, in our plane-wave PAW DFT code. Each is under its method's name: the screened hybrid HSE06; DD-r²SCAN, which is r²SCAN with a share of 1/ε∞ = 0.265 of unscreened exact exchange; the middle-range hybrid HISS; or plain r²SCAN, whose gap is too narrow. The cell has 170 sites, on r²SCAN's lattice, with one mean-value k-point and smooth cutoffs centred on 510 eV (HSE06 and HISS) and 540 eV (DD-r²SCAN and r²SCAN). Each charge's start came from a search of many sites, shapes and spins in r²SCAN and HSE06, on an earlier build. HSE06 relaxed those starts. To find two states that a downhill path joins, one charge's structure is then given the other charge and relaxed. Each method relaxed both states at those spins, and followed each along the line through the minima, with closed shells kept unpolarised. Lower electronic states were searched for at both minima's structures, and not at the other points. The points take a looser SCF tolerance than the default, which moved a test's energy by under 0.2 meV. Where the carrier leaves its orbital on the defect, the difference of the two curves is extended as a straight line. Levels have Kumagai and Oba's correction (Phys. Rev. B 89, 195205), and count from that method's own band edges. The ions beyond the cell are added, as a second vibration that a point charge displaces, to the relaxation energies, Huang–Rhys factors, light, barriers and cross-sections. Cross-sections follow Alkauskas, Yan and Van de Walle (Phys. Rev. B 90, 075202), on each method's anharmonic curves. All take HSE06's electron–phonon coupling with the bands within 26 meV of the edge, uncorrected for the cell's charge, and a point charge's Sommerfeld factor at HSE06's harmonic mean mass. That analysis is by our own code. There is no spin–orbit coupling, dispersion term, vibrational entropy or narrowing of the gap by vibrations.", "lab_check": {"result": "This kind missed most of the marks that were set before it was compared with measurements. Only its levels passed. The figures are HSE06's, mostly for Si, Ge and GaN, and no gate oxide or silicon nitride was checked.", "levels": "Passed in HSE06 and DD-r²SCAN, and missed in the other two. 55 of 57 were found, and missed by 0.13 eV on average (10% of the gap), and by up to 0.67. DD-r²SCAN's missed by 0.13, HISS's by 0.18 and r²SCAN's by 0.28. Differences within a host missed by 0.14 eV, which is 90% of their mean size, though those over 0.2 eV had the right sign in 93% of pairs. The only three in oxides (Ga₂O₃ and ZnO) were all about 0.4 eV too shallow (34 to 71% of their depth). HSE06's gaps of GaN and AlN are 8% too narrow, and the other hybrids' 5 to 16% too wide. Oxides' gaps may be further off.", "relaxation_energies": "Missed. 20 were too large by 0.17 eV on average (53% of the measured mean), as an offset and not a factor, and the other hybrids' were larger still. In GaN about 0.07 eV of that comes from how the measured ones are defined. Changes within a host were good to 28%, and those over 0.1 eV had the right sign in 96% of pairs. Ten phonon energies were 37% too low, largely as they leave out the ions beyond the cell.", "light": "Missed. All 16 energies were too low, by 0.45 eV on average (17%; DD-r²SCAN's missed by 12% and HISS's by 11%) and by up to 1.3 in ZnO, though changes over 0.2 eV within a host all had the right sign. Ten widths in GaN were within 11% on average, but their order was unreliable.", "cross_sections": "Missed badly. 30 of 44 got a value. The 16 that release under three times their relaxation energy were off by a median factor of 10, and by up to 10⁵. The other 14 were off by a median factor of about 6,000, and by up to 10¹⁰ or more, nearly all too low, as were all 7 at attractive centres.", "barriers": "Missed. The cross-sections' own had a value for only 11, which missed by 0.02 eV on average, or as much as their size. Of the 16 classical barriers on the curves, 8 were under 0.1 eV, and the rest were 0.12 to 2.3 eV. So a high barrier or a small cross-section here doesn't show that the real capture is slow."}, "known_error": "A random sample, of 69 levels of 25 defects, was repeated in HSE06 in a cell about twice as large, at one k-point. In gaps over 2 eV the levels moved by 0.3% of the gap on average, the relaxation energies by 1.5% of their mean and the barriers by 5% of theirs. In narrower gaps those were 1.3%, 7% and 27%, the last mostly in a few cases. Cross-sections typically moved under twofold, but at worst by over 10⁵ (in Ge). By the later, fuller set of those repeats, about one in nine distances between the minima, and one in seven Huang–Rhys factors, moved by 10% or more. Searching 26 crossings in all coordinates changed their barriers by about 20% of their mean, and lowered 5 by over 0.1 eV. In a small cell, VASP's HSE06 repeated 172 sums of the two relaxation energies to 0.3% of their mean in the wider gaps, and to 0.5% in the narrower. In one more it ended in another electronic state, and was 55% higher. A barrier that rests on an extended curve is rough. Searching 61 defects again, with three times the random moves, found a lower state at 7 of their 183 stable charges (4%).", "definitions": "Q is the mass-weighted distance along the straight line from the higher charge's minimum (x = 0) to the lower's (x = 1). A charge's relaxation energy is its energy at the other's structure above its own minimum. Its phonon energy is from the cell's curvature along Q about that minimum, and its Huang–Rhys factor counts the phonons in its relaxation. A barrier on the curves is the least classical energy at which the two states meet, with the carrier at its band's edge. Tunnelling or a crossing off the line can make a real activation energy far lower, and a repulsive centre's field adds to it. Marcus's is (released − λ)²/4λ, for the mean relaxation energy λ, where the two are within twofold. A capture is inverted if it releases more than the final charge's relaxation energy. Light's energies are vertical ones, between the level and that band's edge. They're given where they lie in the gap and both charges keep the carrier on the defect, and don't show that it glows. A width is at half height, for a Gaussian. It takes one vibration along the line for all those in the cell, and so is narrower than they would give wherever soft and stiff ones both take part. A cross-section is for direct capture by many phonons alone, into one final structure, and is the coefficient over √(3kT/m), with the density-of-states mass. It leaves out capture through excited or hydrogen-like states, other vibrations, Auger capture and light, so a real one can be far larger. The carrier is taken to be in its band, though many oxides trap holes by themselves. A host's atom between the sites, with an empty site beside it, has sometimes just swung aside by about 1 Å, with its bonds whole. A small v is a vacancy.", "notes_with_values_in_HSE06_unless_they_name_another_method": ["In this host HSE06 traps a hole with no defect, about 0.24 eV from its band's edge. So a defect binds one only by as much as its level is deeper than that.", "Some of these results are doubtful; see the notes after them."], "band_gap_eV": {"HSE06": 4.21, "DD-r²SCAN": 5.54, "HISS": 5.39, "r²SCAN": 3.02}, "level_above_valence_band_eV": {"HSE06": 3.37, "DD-r²SCAN": 4.11, "HISS": 4.15, "r²SCAN": 2.39}, "distance_between_the_minima_u½Å": {"HSE06": 6.01, "DD-r²SCAN": 5.8, "HISS": 5.71, "r²SCAN": 6.13}, "longest_move_of_an_atom_Å": {"HSE06": 0.63, "DD-r²SCAN": 0.61, "HISS": 0.6, "r²SCAN": 0.64}, "part_of_each_relaxation_energy_from_ions_beyond_the_cell_eV": 0.3, "states": [{"charge": 3, "net_spin_μB": 0, "structure_in_HSE06": "One S lies between the sites, with 3 O at 1.48 to 1.61 Å and 1 Ga at 2.51 Å. A 4-fold site of Ga is empty, 1.41 Å from the S. A 3-fold site of O is empty, 2.23 Å from the S. The two empty sites are 1.84 Å apart.", "relaxation_energy_eV": {"HSE06": 1.63, "DD-r²SCAN": 1.71, "HISS": 1.76, "r²SCAN": 1.53}, "phonon_energy_meV": {"HSE06": 16, "DD-r²SCAN": 17, "HISS": 17, "r²SCAN": 15}, "Huang_Rhys_factor": {"HSE06": 90.0, "DD-r²SCAN": 89.0, "HISS": 88.0, "r²SCAN": 88.0}}, {"charge": 2, "net_spin_μB": 1, "structure_in_HSE06": "One S lies between the sites, with 3 O at 1.48 to 1.63 Å and 1 Ga at 2.48 Å. A 4-fold site of Ga is empty, 1.43 Å from the S. A 3-fold site of O is empty, 2.29 Å from the S. The two empty sites are 1.84 Å apart.", "relaxation_is_a_rough_one_from_an_extended_curve_in": "HSE06, DD-r²SCAN, HISS and r²SCAN", "relaxation_energy_eV": {"HSE06": 1.69, "DD-r²SCAN": 1.69, "HISS": 1.86, "r²SCAN": 1.74}, "phonon_energy_meV": {"HSE06": 21, "DD-r²SCAN": 22, "HISS": 23, "r²SCAN": 20}, "Huang_Rhys_factor": {"HSE06": 69.0, "DD-r²SCAN": 66.0, "HISS": 72.0, "r²SCAN": 74.0}}], "electron_capture": {"reaction": "S_O–v_Ga(+3) + e⁻ → S_O–v_Ga(+2)", "centre": "attractive", "energy_released_eV": {"HSE06": 0.83, "DD-r²SCAN": 1.44, "HISS": 1.24, "r²SCAN": 0.63}, "barrier_rests_on_an_extended_curve_in": "HSE06, DD-r²SCAN, HISS and r²SCAN", "barrier_on_the_curves_eV": {"DD-r²SCAN": 0.01, "HISS": 0.05}, "Marcus's_barrier_eV": {"HSE06": 0.1, "DD-r²SCAN": 0.01, "HISS": 0.04, "r²SCAN": 0.15}, "absorbed_light_that_frees_the_carrier_eV": {"HSE06": 2.47, "DD-r²SCAN": 3.14, "HISS": 3.01, "r²SCAN": 2.16}, "doubts_on_the_cross_section": "A value over 1.6e-13 cm² passes what s-wave scattering allows at 300 K, so it only shows that the capture is very fast.", "direct_multiphonon_cross_section_at_300_K_cm²": {"HSE06": 1.1e-13, "DD-r²SCAN": 4.3e-12, "HISS": 8.3e-13, "r²SCAN": 1.2e-14}, "its_range_among_the_hybrids_in_decades": 1.6, "in_HSE06": {"coupling_eV_per_u½Å": 0.096, "coupling_taken_at": "S_O–v_Ga(+2)", "Sommerfeld_factor_at_300_K": 23.0, "coefficient_at_300_K_cm³_per_s": 2.4e-06, "cross_section_cm²": {"150 K": 2.4e-14, "450 K": 1.7e-13}, "its_activation_energy_near_300_K_eV": 0.04}}, "hole_capture": {"reaction": "S_O–v_Ga(+2) + h⁺ → S_O–v_Ga(+3)", "centre": "repulsive", "energy_released_eV": {"HSE06": 3.37, "DD-r²SCAN": 4.11, "HISS": 4.15, "r²SCAN": 2.39}, "Marcus's_barrier_eV": {"HSE06": 0.44, "DD-r²SCAN": 0.85, "HISS": 0.75, "r²SCAN": 0.09}, "emitted_light_eV": {"HSE06": 1.74, "DD-r²SCAN": 2.4, "HISS": 2.38, "r²SCAN": 0.86}, "its_width_at_0_K_eV": {"HSE06": 0.51, "DD-r²SCAN": 0.53, "HISS": 0.54, "r²SCAN": 0.49}, "doubts_on_the_cross_section": "A point charge overstates the repulsion of so heavy or weakly screened a carrier.", "direct_multiphonon_cross_section_at_300_K_cm²": {"HSE06": "under 1e-24", "DD-r²SCAN": "under 1e-24", "HISS": "under 1e-24", "r²SCAN": "under 1e-24"}, "in_HSE06": {"coupling_eV_per_u½Å": 0.011, "coupling_taken_at": "S_O–v_Ga(+2)", "Sommerfeld_factor_at_300_K": 2.8e-09}}, "agreement_between_methods": {"the_level_lies": {"in the gap's upper half": "HSE06, DD-r²SCAN, HISS and r²SCAN"}, "the_lower_barrier_on_the_curves_is": {"the electron's": "HSE06, DD-r²SCAN and HISS", "neither, within 0.05 eV or both too high": "r²SCAN"}, "the_electron's_capture_is": {"not inverted": "HSE06, DD-r²SCAN, HISS and r²SCAN"}, "the_hole's_capture_is": {"inverted": "HSE06, DD-r²SCAN, HISS and r²SCAN"}, "range_of_λ_among_the_hybrids_as_percent_of_its_mean": 9}, "atoms_in_HSE06": {"orbital_that_takes_the_carrier": "By Löwdin's projections at x = 0.5 and one k-point, which can make like atoms differ, it has 33% on Ga2 (mostly p), 12% on Ga1 (mostly p) and 6% on S1 (mostly s), and 9% on the half of the atoms that is furthest from the defect.", "bonds_and_near_distances_that_change_most_Å_from_+3_to_+2": ["Ga2–O7 1.834 → 1.995", "Ga2–O6 1.797 → 1.911", "Ga1–O9 1.884 → 1.947", "O8–Ga3 1.991 → 1.929", "Ga4–O10 1.993 → 2.052", "Ga2–O8 1.803 → 1.852", "O4–O1 2.956 → 2.987"], "columns": "atom | place at x = 0, in Å from the defect's middle | move to x = 1, in Å | moments at x = 0 and 1, in μB | Bader charges likewise", "nearest_atoms": ["S1 | -1.02 -0.08 -0.34 | -0.06 0.03 -0.02 | 0.00 0.07 | 2.67 2.63", "O1 | -0.62 0.69 -1.53 | -0.08 0.04 -0.03 | 0.00 0.01 | -1.40 -1.40", "O2 | -1.31 0.70 0.91 | -0.05 0.04 -0.02 | 0.00 0.00 | -1.39 -1.39", "O3 | -2.53 -0.54 -0.67 | -0.08 0.03 0.00 | 0.00 0.03 | -1.35 -1.33", "O4 | 1.07 2.22 0.35 | -0.01 0.01 -0.01 | 0.00 0.00 | -1.31 -1.31", "Ga1 | 3.17 -0.70 0.67 | -0.14 -0.04 -0.01 | 0.00 0.13 | 2.01 1.91", "Ga2 | -0.32 -2.48 -0.10 | 0.51 0.34 0.14 | 0.00 0.40 | 1.92 1.45", "O5 | 3.11 -2.19 -0.50 | 0.13 -0.06 -0.02 | 0.00 0.05 | -1.33 -1.33", "O6 | -0.48 -2.29 -1.88 | 0.09 0.04 0.10 | 0.00 0.03 | -1.32 -1.33", "O7 | -1.41 -2.26 1.35 | 0.07 0.03 -0.04 | 0.00 0.02 | -1.32 -1.33", "O8 | 0.92 -3.73 0.29 | 0.10 -0.05 0.02 | 0.00 0.05 | -1.31 -1.32", "Ga3 | 2.88 -3.74 0.66 | 0.04 -0.04 -0.01 | 0.00 0.01 | 2.06 2.05", "O9 | 4.94 -0.74 1.33 | -0.08 0.00 -0.01 | 0.00 0.00 | -1.35 -1.35", "Ga4 | -0.10 -3.85 -3.00 | -0.01 0.04 0.09 | 0.00 0.00 | 2.05 2.05", "O10 | 0.06 -5.29 -4.37 | -0.01 0.01 0.03 | 0.00 0.00 | -1.34 -1.34"]}, "curves_in_HSE06": {"columns": "x | Q in u½Å | the cell's energy in eV above its own minimum, of S_O–v_Ga(+3) | of S_O–v_Ga(+2). Brackets mark a point that the curve leaves out, as one charge's electrons are changing their state there or before it, and a dash one that wasn't obtained.", "points": ["-1.45 | -8.71 | 2.785 | (3.370)", "-0.80 | -4.84 | 0.600 | (1.228)", "-0.35 | -2.13 | 0.120 | (0.769)", "0.00 | 0.00 | 0.000 | (0.646)", "0.17 | 1.00 | 0.030 | (0.645)", "0.33 | 2.00 | 0.127 | (0.590)", "0.50 | 3.01 | 0.298 | 0.406", "0.67 | 4.01 | 0.554 | 0.199", "0.83 | 5.01 | 0.899 | 0.053", "1.00 | 6.01 | 1.338 | 0.000", "1.28 | 7.67 | 2.270 | 0.156", "1.54 | 9.24 | 3.372 | 0.607", "1.81 | 10.87 | 4.710 | 1.404", "2.09 | 12.58 | (6.283) | 2.618"]}, "host_crystal": {"primitive_cell_Å": ["0.0000 3.0398 0.0000", "-1.3888 0.0000 5.6410", "6.1283 -1.5199 0.0022"], "supercell_matrix": [[-2, -2, -1], [-4, 1, 0], [1, -1, -2]], "nearest_image_Å": 12.6, "means_over_directions_in_r²SCAN": {"optical_permittivity": 3.78, "static_permittivity": 11.0, "mean_longitudinal_optical_phonon_meV": 80}, "masses_of_one_band_and_valley_in_HSE06": {"electron": {"density_of_states": 0.27, "harmonic_mean": 0.27}, "hole": {"density_of_states": 3.7, "harmonic_mean": 3.6}}}, "notes_on_the_results": {"notes_with_values_in_HSE06_unless_they_name_another_method": ["In S_O–v_Ga(+3), S has left its site.", "The search for starts, in HSE06 or r²SCAN, met a state well under its own lowest S_O–v_Ga(+3), at this charge or another, in which the host had rearranged further or another defect had formed. That state wasn't taken as a start.", "In S_O–v_Ga(+2), S has left its site.", "S_O–v_Ga(+2) is never the lowest charge (a negative U), by at least 0.83 eV: +3 and 0 are equal at 2.54 eV from the valence band's edge.", "The search for starts, in HSE06 or r²SCAN, met a state well under its own lowest S_O–v_Ga(+2), at this charge or another, in which the host had rearranged further or another defect had formed. That state wasn't taken as a start.", "In HSE06, DD-r²SCAN and r²SCAN an atom moves by over 0.6 Å, so one straight vibration describes the change only roughly."]}, "run_times": ["HSE06 relaxation and search for lower electronic states in our DFT code, 3 runs (169 atoms): 21 to 44 s each on one H100.", "HSE06 in our DFT code: both charges' relaxations, the points of both curves, and the searches for lower electronic states (169 atoms): 212 s on one H100.", "HSE06 relaxation of the perfect supercell, and band edges in the primitive cell, in our DFT code (170 atoms): 19 s on one H200.", "HSE06 electron–phonon couplings with the band edges in our DFT code (169 atoms): 119 s on one H100.", "DD-r²SCAN in our DFT code: both charges' relaxations, the points of both curves, and the searches for lower electronic states (169 atoms): 273 s on one H100.", "DD-r²SCAN relaxation of the perfect supercell, and band edges in the primitive cell, in our DFT code (170 atoms): 17 s on one H200.", "HISS in our DFT code: both charges' relaxations, the points of both curves, and the searches for lower electronic states (169 atoms): 318 s on one H100.", "HISS relaxation of the perfect supercell, and band edges in the primitive cell, in our DFT code (170 atoms): 51 s on one H200.", "r²SCAN in our DFT code: both charges' relaxations, the points of both curves, and the searches for lower electronic states (169 atoms): 1,055 s on 32 vCPUs (AMD EPYC 9755).", "r²SCAN relaxation of the perfect supercell, and band edges in the primitive cell, in our DFT code (170 atoms): 20 s on 32 vCPUs (AMD EPYC)."]}